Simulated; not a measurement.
{"series": "5 layers of MoS₂", "what_changes": "the stacking", "about": "These values are gathered from the members' own records, and the series may have further members that aren't given here. A pair of members is compared in the methods that have both. The methods disagree on it if two put it in opposite orders, each by more than any stated margin, and it's otherwise too close to tell if one is within that margin. Signs are counted likewise. A percentage is null where the mean size is within the margin. Agreement between methods doesn't show that they're right.", "quantities": [{"quantity": "the potential's step, in mV", "methods_and_checks": ["Plane-wave PAW DFT in VASP, for free-standing layers with static nuclei, each in its method's own structure. Any values in HSE06 or the RPA are instead single points on the r²SCAN+rVV10 structures. Each layer's type of structure is assumed, and it may never have been made in that form. A stacking's letters are its planes' sites from the bottom, with capitals for the anions and a space between layers. A step is the electrostatic potential in the vacuum above less that below. r²SCAN+rVV10's steps are 10% off measured ones in bilayers and 20% in thicker stacks, for BN and dichalcogenides. It puts MoS₂'s above those of WS₂, MoSe₂ and WSe₂, where the one study of all four puts it lowest. Binding energies and gaps weren't checked against measurements. "], "members": [{"member": "AbA BaB AbA BaB AbA", "r²SCAN+rVV10": 0.0, "LDA": 0.0, "HSE06-D3(BJ)": 0.0}, {"member": "AbA BaB AcA BaB AbA", "r²SCAN+rVV10": 0.0, "LDA": 0.0, "HSE06-D3(BJ)": 0.0}, {"member": "AbA BaB AcA CaC AcA", "r²SCAN+rVV10": -57.0, "LDA": -83.3, "HSE06-D3(BJ)": -52.1}, {"member": "AbA BaB AcA CbC BcB", "r²SCAN+rVV10": -113.5, "LDA": -166.1, "HSE06-D3(BJ)": -103.9}, {"member": "AbA BaB CbC BaB AbA", "r²SCAN+rVV10": 0.0, "LDA": 0.0, "HSE06-D3(BJ)": 0.0}, {"member": "AbA BaB CbC BcB CbC", "r²SCAN+rVV10": 56.9, "LDA": 83.1, "HSE06-D3(BJ)": 52.2}, {"member": "AbA BcB AbA BaB AbA", "r²SCAN+rVV10": 0.9, "LDA": -0.9, "HSE06-D3(BJ)": 1.0}, {"member": "AbA BcB AbA BaB AcA", "r²SCAN+rVV10": -54.8, "LDA": -84.4, "HSE06-D3(BJ)": -49.9}, {"member": "AbA BcB AbA BaB CbC", "r²SCAN+rVV10": 56.6, "LDA": 82.8, "HSE06-D3(BJ)": 51.9}, {"member": "AbA BcB AbA BcB AbA", "r²SCAN+rVV10": 0.0, "LDA": 0.0, "HSE06-D3(BJ)": 0.0}, {"member": "AbA BcB AbA BcB CaC", "r²SCAN+rVV10": -110.8, "LDA": -168.1, "HSE06-D3(BJ)": -101.3}, {"member": "AbA BcB AbA BcB CbC", "r²SCAN+rVV10": -55.6, "LDA": -83.8, "HSE06-D3(BJ)": -51.0}, {"member": "AbA BcB AbA CaC AbA", "r²SCAN+rVV10": 2.0, "LDA": -3.2, "HSE06-D3(BJ)": 2.2}, {"member": "AbA BcB AbA CaC AcA", "r²SCAN+rVV10": 57.5, "LDA": 81.9, "HSE06-D3(BJ)": 52.8}, {"member": "AbA BcB CaC AbA BaB", "r²SCAN+rVV10": -168.8, "LDA": -249.7, "HSE06-D3(BJ)": -154.6}, {"member": "AbA BcB CaC AbA BcB", "r²SCAN+rVV10": -223.6, "LDA": -333.2, "HSE06-D3(BJ)": -204.6}, {"member": "AbA BcB CaC AbA CaC", "r²SCAN+rVV10": -112.8, "LDA": -165.0, "HSE06-D3(BJ)": -103.3}, {"member": "AbA BcB CaC AcA BaB", "r²SCAN+rVV10": -56.6, "LDA": -83.1, "HSE06-D3(BJ)": -51.8}, {"member": "AbA BcB CaC AcA CaC", "r²SCAN+rVV10": -112.7, "LDA": -167.3, "HSE06-D3(BJ)": -103.1}, {"member": "AbA BcB CaC AcA CbC", "r²SCAN+rVV10": -167.8, "LDA": -250.4, "HSE06-D3(BJ)": -153.6}, {"member": "AbA BcB CaC BcB AbA", "r²SCAN+rVV10": 0.0, "LDA": 0.0, "HSE06-D3(BJ)": 0.0}, {"member": "AbA BcB CaC BcB CaC", "r²SCAN+rVV10": -110.8, "LDA": -168.2, "HSE06-D3(BJ)": -101.2}, {"member": "AbA BcB CaC BcB CbC", "r²SCAN+rVV10": -55.6, "LDA": -84.0, "HSE06-D3(BJ)": -50.9}, {"member": "AbA BcB CbC AcA CaC", "r²SCAN+rVV10": 0.9, "LDA": -0.9, "HSE06-D3(BJ)": 0.9}, {"member": "AbA BcB CbC AcA CbC", "r²SCAN+rVV10": -54.6, "LDA": -84.4, "HSE06-D3(BJ)": -49.8}, {"member": "AbA BcB CbC BaB AbA", "r²SCAN+rVV10": -112.6, "LDA": -166.4, "HSE06-D3(BJ)": -103.1}, {"member": "AbA BcB CbC BaB AcA", "r²SCAN+rVV10": -167.9, "LDA": -250.3, "HSE06-D3(BJ)": -153.6}, {"member": "AbA BcB CbC BcB AbA", "r²SCAN+rVV10": 0.0, "LDA": 0.0, "HSE06-D3(BJ)": 0.0}, {"member": "AbA BcB CbC BcB CaC", "r²SCAN+rVV10": -111.5, "LDA": -166.9, "HSE06-D3(BJ)": -102.0}, {"member": "AbA BcB CbC BcB CbC", "r²SCAN+rVV10": -56.1, "LDA": -83.6, "HSE06-D3(BJ)": -51.3}, {"member": "AbA CaC AbA BaB AbA", "r²SCAN+rVV10": -1.1, "LDA": 0.6, "HSE06-D3(BJ)": -1.1}, {"member": "AbA CaC AbA BaB AcA", "r²SCAN+rVV10": -56.6, "LDA": -82.8, "HSE06-D3(BJ)": -51.9}, {"member": "AbA CaC AbA BcB CaC", "r²SCAN+rVV10": -112.8, "LDA": -165.0, "HSE06-D3(BJ)": -103.3}, {"member": "AbA CaC AbA BcB CbC", "r²SCAN+rVV10": -57.7, "LDA": -82.3, "HSE06-D3(BJ)": -53.0}, {"member": "AbA CaC AbA CaC AbA", "r²SCAN+rVV10": 0.0, "LDA": 0.0, "HSE06-D3(BJ)": 0.0}, {"member": "AbA CaC AbA CaC AcA", "r²SCAN+rVV10": 55.5, "LDA": 83.4, "HSE06-D3(BJ)": 50.7}, {"member": "AbA CaC AcA BaB AbA", "r²SCAN+rVV10": 112.4, "LDA": 166.2, "HSE06-D3(BJ)": 102.7}, {"member": "AbA CaC AcA CaC AbA", "r²SCAN+rVV10": 0.0, "LDA": 0.0, "HSE06-D3(BJ)": 0.0}, {"member": "AbA CaC AcA CaC AcA", "r²SCAN+rVV10": 55.9, "LDA": 83.4, "HSE06-D3(BJ)": 51.2}, {"member": "AbA CaC AcA CbC BcB", "r²SCAN+rVV10": -1.0, "LDA": 0.6, "HSE06-D3(BJ)": -1.2}, {"member": "AbA CaC BcB AbA BaB", "r²SCAN+rVV10": 168.0, "LDA": 249.3, "HSE06-D3(BJ)": 153.7}, {"member": "AbA CaC BcB CaC AbA", "r²SCAN+rVV10": 0.0, "LDA": 0.0, "HSE06-D3(BJ)": 0.0}, {"member": "AbA CaC BcB CaC AcA", "r²SCAN+rVV10": 55.5, "LDA": 83.6, "HSE06-D3(BJ)": 50.7}, {"member": "AbA CaC BcB CbC BaB", "r²SCAN+rVV10": 56.5, "LDA": 83.0, "HSE06-D3(BJ)": 51.8}, {"member": "AbA CaC BcB CbC BcB", "r²SCAN+rVV10": 112.3, "LDA": 166.4, "HSE06-D3(BJ)": 102.8}], "agreement": {"margin": 2.0, "all methods": {"on_each_member's_sign": {"agree": 31, "disagree": 1, "too_close_to_tell": 13}, "on_each_pair's_order": {"agree": 810, "disagree": 16, "too_close_to_tell": 164}}, "LDA against r²SCAN+rVV10": {"on_each_member's_sign": {"agree": 31, "disagree": 0, "too_close_to_tell": 14}, "on_each_pair's_order": {"agree": 810, "disagree": 5, "too_close_to_tell": 175}, "mean_difference": -14.8, "mean_absolute_difference_as_percent_of_the_mean_size": 48.8, "mean_absolute_difference_in_changes_between_members_as_percent_of_their_mean_size": 48.6}, "HSE06-D3(BJ) against r²SCAN+rVV10": {"on_each_member's_sign": {"agree": 31, "disagree": 0, "too_close_to_tell": 14}, "on_each_pair's_order": {"agree": 819, "disagree": 0, "too_close_to_tell": 171}, "mean_difference": 2.54, "mean_absolute_difference_as_percent_of_the_mean_size": 8.5, "mean_absolute_difference_in_changes_between_members_as_percent_of_their_mean_size": 8.5}}}, {"quantity": "the binding energy per interface, in meV/Å²"}, {"quantity": "the gap, in eV", "methods_and_checks": ["Plane-wave PAW DFT in VASP, for free-standing layers with static nuclei, each in its method's own structure. Any values in HSE06 or the RPA are instead single points on the r²SCAN+rVV10 structures. Each layer's type of structure is assumed, and it may never have been made in that form. A stacking's letters are its planes' sites from the bottom, with capitals for the anions and a space between layers. A step is the electrostatic potential in the vacuum above less that below. r²SCAN+rVV10's steps are 10% off measured ones in bilayers and 20% in thicker stacks, for BN and dichalcogenides. It puts MoS₂'s above those of WS₂, MoSe₂ and WSe₂, where the one study of all four puts it lowest. Binding energies and gaps weren't checked against measurements. "], "members": [{"member": "AbA BaB AbA BaB AbA", "r²SCAN+rVV10": 1.106, "LDA": 0.811, "HSE06": 1.555}, {"member": "AbA BaB AcA BaB AbA", "r²SCAN+rVV10": 1.107, "LDA": 0.795, "HSE06": 1.516}, {"member": "AbA BaB AcA CaC AcA", "r²SCAN+rVV10": 1.097, "LDA": 0.796, "HSE06": 1.508}, {"member": "AbA BaB AcA CbC BcB", "r²SCAN+rVV10": 1.062, "LDA": 0.755, "HSE06": 1.476}, {"member": "AbA BaB CbC BaB AbA", "r²SCAN+rVV10": 1.095, "LDA": 0.812, "HSE06": 1.505}, {"member": "AbA BaB CbC BcB CbC", "r²SCAN+rVV10": 1.098, "LDA": 0.786, "HSE06": 1.525}, {"member": "AbA BcB AbA BaB AbA", "r²SCAN+rVV10": 1.1, "LDA": 0.785, "HSE06": 1.525}, {"member": "AbA BcB AbA BaB AcA", "r²SCAN+rVV10": 1.111, "LDA": 0.8, "HSE06": 1.521}, {"member": "AbA BcB AbA BaB CbC", "r²SCAN+rVV10": 1.065, "LDA": 0.79, "HSE06": 1.478}, {"member": "AbA BcB AbA BcB AbA", "r²SCAN+rVV10": 1.098, "LDA": 0.813, "HSE06": 1.507}, {"member": "AbA BcB AbA BcB CaC", "r²SCAN+rVV10": 1.088, "LDA": 0.806, "HSE06": 1.498}, {"member": "AbA BcB AbA BcB CbC", "r²SCAN+rVV10": 1.096, "LDA": 0.813, "HSE06": 1.505}, {"member": "AbA BcB AbA CaC AbA", "r²SCAN+rVV10": 1.062, "LDA": 0.785, "HSE06": 1.475}, {"member": "AbA BcB AbA CaC AcA", "r²SCAN+rVV10": 1.062, "LDA": 0.753, "HSE06": 1.475}, {"member": "AbA BcB CaC AbA BaB", "r²SCAN+rVV10": 1.011, "LDA": 0.76, "HSE06": 1.43}, {"member": "AbA BcB CaC AbA BcB", "r²SCAN+rVV10": 0.998, "LDA": 0.732, "HSE06": 1.418}, {"member": "AbA BcB CaC AbA CaC", "r²SCAN+rVV10": 1.012, "LDA": 0.757, "HSE06": 1.429}, {"member": "AbA BcB CaC AcA BaB", "r²SCAN+rVV10": 1.047, "LDA": 0.799, "HSE06": 1.462}, {"member": "AbA BcB CaC AcA CaC", "r²SCAN+rVV10": 1.046, "LDA": 0.8, "HSE06": 1.461}, {"member": "AbA BcB CaC AcA CbC", "r²SCAN+rVV10": 1.038, "LDA": 0.788, "HSE06": 1.454}, {"member": "AbA BcB CaC BcB AbA", "r²SCAN+rVV10": 1.056, "LDA": 0.797, "HSE06": 1.469}, {"member": "AbA BcB CaC BcB CaC", "r²SCAN+rVV10": 1.051, "LDA": 0.802, "HSE06": 1.465}, {"member": "AbA BcB CaC BcB CbC", "r²SCAN+rVV10": 1.056, "LDA": 0.796, "HSE06": 1.469}, {"member": "AbA BcB CbC AcA CaC", "r²SCAN+rVV10": 1.097, "LDA": 0.797, "HSE06": 1.508}, {"member": "AbA BcB CbC AcA CbC", "r²SCAN+rVV10": 1.094, "LDA": 0.813, "HSE06": 1.505}, {"member": "AbA BcB CbC BaB AbA", "r²SCAN+rVV10": 1.064, "LDA": 0.792, "HSE06": 1.478}, {"member": "AbA BcB CbC BaB AcA", "r²SCAN+rVV10": 1.052, "LDA": 0.768, "HSE06": 1.467}, {"member": "AbA BcB CbC BcB AbA", "r²SCAN+rVV10": 1.096, "LDA": 0.814, "HSE06": 1.508}, {"member": "AbA BcB CbC BcB CaC", "r²SCAN+rVV10": 1.089, "LDA": 0.808, "HSE06": 1.501}, {"member": "AbA BcB CbC BcB CbC", "r²SCAN+rVV10": 1.096, "LDA": 0.811, "HSE06": 1.507}, {"member": "AbA CaC AbA BaB AbA", "r²SCAN+rVV10": 1.094, "LDA": 0.813, "HSE06": 1.505}, {"member": "AbA CaC AbA BaB AcA", "r²SCAN+rVV10": 1.086, "LDA": 0.806, "HSE06": 1.498}, {"member": "AbA CaC AbA BcB CaC", "r²SCAN+rVV10": 1.048, "LDA": 0.761, "HSE06": 1.464}, {"member": "AbA CaC AbA BcB CbC", "r²SCAN+rVV10": 1.061, "LDA": 0.786, "HSE06": 1.475}, {"member": "AbA CaC AbA CaC AbA", "r²SCAN+rVV10": 1.098, "LDA": 0.813, "HSE06": 1.507}, {"member": "AbA CaC AbA CaC AcA", "r²SCAN+rVV10": 1.102, "LDA": 0.8, "HSE06": 1.511}, {"member": "AbA CaC AcA BaB AbA", "r²SCAN+rVV10": 1.089, "LDA": 0.785, "HSE06": 1.5}, {"member": "AbA CaC AcA CaC AbA", "r²SCAN+rVV10": 1.109, "LDA": 0.807, "HSE06": 1.542}, {"member": "AbA CaC AcA CaC AcA", "r²SCAN+rVV10": 1.106, "LDA": 0.804, "HSE06": 1.547}, {"member": "AbA CaC AcA CbC BcB", "r²SCAN+rVV10": 1.109, "LDA": 0.802, "HSE06": 1.522}, {"member": "AbA CaC BcB AbA BaB", "r²SCAN+rVV10": 1.05, "LDA": 0.729, "HSE06": 1.465}, {"member": "AbA CaC BcB CaC AbA", "r²SCAN+rVV10": 1.082, "LDA": 0.805, "HSE06": 1.493}, {"member": "AbA CaC BcB CaC AcA", "r²SCAN+rVV10": 1.087, "LDA": 0.805, "HSE06": 1.498}, {"member": "AbA CaC BcB CbC BaB", "r²SCAN+rVV10": 1.102, "LDA": 0.781, "HSE06": 1.512}, {"member": "AbA CaC BcB CbC BcB", "r²SCAN+rVV10": 1.089, "LDA": 0.762, "HSE06": 1.513}], "agreement": {"margin": 0.01, "all methods": {"on_each_member's_sign": {"agree": 45, "disagree": 0}, "on_each_pair's_order": {"agree": 279, "disagree": 121, "too_close_to_tell": 590}}, "LDA against r²SCAN+rVV10": {"on_each_member's_sign": {"agree": 45, "disagree": 0}, "on_each_pair's_order": {"agree": 418, "disagree": 84, "too_close_to_tell": 488}, "mean_difference": -0.286, "mean_absolute_difference_as_percent_of_the_mean_size": 26.6, "mean_absolute_difference_in_changes_between_members_as_percent_of_their_mean_size": 79.4}, "HSE06 against r²SCAN+rVV10": {"on_each_member's_sign": {"agree": 45, "disagree": 0}, "on_each_pair's_order": {"agree": 681, "disagree": 0, "too_close_to_tell": 309}, "mean_difference": 0.415, "mean_absolute_difference_as_percent_of_the_mean_size": 38.6, "mean_absolute_difference_in_changes_between_members_as_percent_of_their_mean_size": 23.6}}}]}